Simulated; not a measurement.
{"formula": "KBeP", "space_group": "Pnma", "property": "spin–orbit splittings at the band edges", "method": {"name": "r²SCAN with spin–orbit coupling", "program": "dft", "known_error": "In our tests on 11 semiconductors with no atom heavier than tellurium, r²SCAN's split-off energies were typically 5% under the measured ones (in Carrier and Wei, arXiv:cond-mat/0403409), while its gaps are usually too narrow, and its spin splittings have had only one test against measurement (Sakano et al., arXiv:1205.3005)."}, "notes": ["The bands, and so the gap, were made self-consistent with spin–orbit coupling, with no atom moved.", "The crystal has an inversion, which with time reversal keeps every level twofold, so no band's spins are split.", "Coordinates of k are in the reciprocal axes of the conventional cell.", "The remaining notes are on the crystal's structure and ground state.", "The gap in r²SCAN is typically 20 to 30% too narrow, by our tests."], "structure": {"cell": {"a": 6.022, "b": 3.714, "c": 12.156}, "sites": [["K", "4c", 0.0941, 0.25, 0.161], ["Be", "4c", 0.066, 0.25, 0.4651], ["P", "4c", 0.3557, 0.25, 0.892]], "relaxed_in": "r²SCAN", "starting_structure": "a calculated one from the Open Quantum Materials Database"}, "values": {"r²SCAN_gap_without_the_coupling_eV": 2.38, "r²SCAN_gap_with_the_coupling_eV": 2.38, "valence_top_at": "Γ", "conduction_bottom_at": "near k = (0, 0.48, 0)", "valence_spin_splitting_meV": 0, "valence_spin_splitting_coefficient_α_eV_Å": 0, "conduction_spin_splitting_meV": 0, "conduction_spin_splitting_coefficient_α_eV_Å": 0}, "ground_state": {"method": "r²SCAN", "program": "dft", "energy_above_hull_meV_per_atom": 0, "magnetic_order": "none"}, "notes_on_the_results": {"notes": ["Without the coupling, neither edge is a threefold level that lies clear of the other bands, so no split-off energy is given."]}, "run_times": {"this_property": ["r²SCAN+SOC single point with band energies (12 atoms, 32 k-points, with a search for the band edges over many further k-points): 10 s on 16 vCPUs (AMD EPYC)."]}}